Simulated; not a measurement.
{"formula": "BaAgScSe3", "space_group": "Pnma", "property": "orbital make-up of the electronic states", "method": {"name": "r²SCAN+rVV10, with Löwdin's projections of the states", "program": "our DFT code", "known_error": "In our tests on 61 crystals, our DFT code and VASP agreed within 0.05 eV on a centre and 1 point on a share nine times in ten, but another choice of orbitals often changes a share by 10 to 60% of itself, and typically moves a centre by 0.1 eV, or by 0.3 for an early metal's d and 0.7 for a metal's p."}, "notes": ["Our DFT code projects the states on free atoms' orbitals, made orthogonal by Löwdin's method, and our own script averages over energy, so counts and shares are approximate.", "A shell's centre is the mean energy of the middle 80% of its filled states, over all its element's atoms, and its marks are the means around their 10% and 90% points. Its count includes its share of the bonds, so a formally empty shell has one too.", "Energies are from the valence-band top, and states are counted down to −12 eV, or −17 for Ba 5p, Sc 3d and Se 4p. A shell may have gaps between its marks, so its centre is a mean and needn't be a level. Weight in a distant band can pull a mark far out, and the centre too.", "The shares of the highest filled and the lowest empty state are means over any states that are degenerate with them. Those within 0.3 eV can differ, since a flatter band nearby can outweigh that state.", "The rest of the states lies in shells that aren't named, such as most elements' outer s, or in no orbital, as between the atoms. Most metals' empty p shells aren't projected on, so their neighbours' counts and shares take in part of that weight.", "The empty d shell of Ba is projected on for the shares, and not for the counts.", "The d shells of Ba and Sc are wide enough to take in part of the neighbours' states, so their weight in the filled states can be too high.", "These states are calculated without spin–orbit coupling, which would split Ba 5p and Se 4p.", "The remaining notes are on the crystal's structure and ground state.", "r²SCAN+rVV10 puts Cu's and Ag's filled d levels too high, so such a compound's gap is typically 0.6 to 1.1 eV too narrow, and can close."], "values": {"filled_shells": {"Ag 4d": {"electrons_per_atom": 9.8, "centre_eV": -4.18, "lower_mark_eV": -5.1, "upper_mark_eV": -2.1}, "Ba 5p": {"electrons_per_atom": 6.0, "centre_eV": -13.07, "lower_mark_eV": -13.8, "upper_mark_eV": -12.2}, "Sc 3d": {"electrons_per_atom": 1.6, "centre_eV": null, "lower_mark_eV": null, "upper_mark_eV": -1.4}, "Se 4p": {"electrons_per_atom": 5.0, "centre_eV": -2.54, "lower_mark_eV": -4.5, "upper_mark_eV": -1.0}}, "shares_within_0.3_eV_of_the_valence_band_top_percent": {"Se 4p": 74, "Ag 4d": 17, "Sc 3d": 4, "Ba 5d": 3, "the rest": 2}, "shares_within_0.3_eV_of_the_conduction_band_bottom_percent": {"Sc 3d": 64, "Ba 5d": 21, "Se 4p": 6, "Ag 4d": 1, "the rest": 8}, "shares_of_the_highest_filled_state_percent": {"Se 4p": 81, "Ag 4d": 15, "Sc 3d": 2, "Ba 5d": 1, "the rest": 1}, "shares_of_the_lowest_empty_state_percent": {"Sc 3d": 59, "Ba 5d": 27, "Se 4p": 5, "Ag 4d": 1, "the rest": 8}}, "structure": {"cell": {"a": 14.058, "b": 4.133, "c": 10.495}, "sites": [["Ag", "4c", 0.0066, 0.25, 0.0916], ["Ba", "4c", 0.2677, 0.25, 0.548], ["Sc", "4c", 0.4834, 0.25, 0.8357], ["Se", "4c", 0.1096, 0.25, 0.862], ["Se", "4c", 0.1399, 0.25, 0.2662], ["Se", "4c", 0.4075, 0.25, 0.0696]], "relaxed_in": "r²SCAN+rVV10", "starting_structure": "a calculated one from the Open Quantum Materials Database"}, "ground_state": {"method": "r²SCAN+rVV10", "program": "our DFT code", "energy_above_hull_meV_per_atom": 0, "magnetic_order": "none"}, "notes_on_the_results": {"notes": ["Part of Sc 3d lies far down, among the s bands, which pull its lower mark down to −8.4 eV, and can pull its centre too, which comes out at −2.70 eV, so neither is given as a value.", "The highest energy at which Ba 5p holds most of the states is −12.75 eV, with no empty range between that and the next filled states."]}, "run_times": {"this_property": ["Our DFT code, r²SCAN+rVV10 single point with density of states, 2 runs (24 atoms, 54 k-points, 336-point k-mesh for the density of states): 1.8 to 2.0 min each on 16 vCPUs (AMD EPYC).", "Of these, the runs added for the analysis of the shells (methods run: r²SCAN+rVV10) used 33 vCPU-minutes.", "Of these, the runs added for the analysis of the band edges (methods run: r²SCAN+rVV10) used 28 vCPU-minutes.", "A calculation may also rest on runs that weren't added for it."]}}